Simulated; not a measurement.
{"formula": "Ge13Si16P3", "space_group": "P1", "property": "orbital make-up of the electronic states", "method": {"name": "r²SCAN, with Löwdin's projections of the states", "program": "our DFT code", "known_error": "In our tests on 61 crystals, our DFT code and VASP agreed within 0.05 eV on a centre and 1 point on a share nine times in ten, but another choice of orbitals often changes a share by 10 to 60% of itself, and typically moves a centre by 0.1 eV, or by 0.3 for an early metal's d and 0.7 for a metal's p."}, "notes": ["Our DFT code projects the states on free atoms' orbitals, made orthogonal by Löwdin's method, and our own script averages over energy, so counts and shares are approximate.", "A shell's centre is the mean energy of the middle 80% of its filled states, over all its element's atoms, and its marks are the means around their 10% and 90% points. Its count includes its share of the bonds, so a formally empty shell has one too.", "Energies are from the Fermi level, and states are counted down to −17 eV. A shell may have gaps between its marks, so its centre is a mean and needn't be a level. Weight in a distant band can pull a mark far out, and the centre too.", "Densities of states are of both spins, and are converged to about 5%, except beside narrow peaks and in dips. Those at the Fermi level are averaged over about 0.1 eV, so beside a steep edge they take in its tail.", "The rest of the states lies in shells that aren't named, such as most elements' outer s, or in no orbital, as between the atoms."], "values": {"filled_shells": {"Ge 4s": {"electrons_per_atom": 1.3, "centre_eV": -10.22, "lower_mark_eV": -13.0, "upper_mark_eV": -5.5}, "Ge 4p": {"electrons_per_atom": 2.7, "centre_eV": -4.76, "lower_mark_eV": -10.1, "upper_mark_eV": -2.3}, "Si 3p": {"electrons_per_atom": 2.7, "centre_eV": -4.99, "lower_mark_eV": -10.2, "upper_mark_eV": -2.4}, "P 3p": {"electrons_per_atom": 3.5, "centre_eV": -5.68, "lower_mark_eV": -9.8, "upper_mark_eV": -3.0}}, "states_at_the_fermi_level_per_eV_per_atom": 0.22, "mean_states_per_eV_per_atom_in_ranges_from_the_fermi_level": {"−1.5 to 0 eV": 0.071, "−0.3 to 0 eV": 0.19, "0 to 0.3 eV": 0.31, "0 to 1.5 eV": 0.49}, "shares_at_the_fermi_level_percent": {"Si 3p": 31, "Ge 4p": 21, "Ge 4s": 13, "P 3p": 7, "the rest": 27}, "states_at_the_fermi_level_per_eV_per_atom_of_its_element": {"Ge 4s": 0.069, "Ge 4p": 0.12, "Si 3p": 0.14, "P 3p": 0.17}}, "structure": {"cell": {"a": 5.43, "b": 11.107, "c": 12.226, "alpha": 64.72, "beta": 89.52, "gamma": 89.71}, "sites": [["Ge", "1a", 0, 0, 0], ["Ge", "1a", 0.0042, 0.7434, 0.503], ["Ge", "1a", 0.2347, 0.4283, 0.3745], ["Ge", "1a", 0.2506, 0.6756, 0.8729], ["Ge", "1a", 0.2534, 0.0578, 0.615], ["Ge", "1a", 0.2529, 0.8098, 0.1266], ["Ge", "1a", 0.504, 0.3754, 0.2402], ["Ge", "1a", 0.4941, 0.4926, 0.5027], ["Ge", "1a", 0.4997, 0.2398, 1.0032], ["Ge", "1a", 0.736, 0.9365, 0.8714], ["Ge", "1a", 0.747, 0.5688, 0.112], ["Ge", "1a", 0.9911, 0.6235, 0.25], ["Ge", "1a", 0.9979, 0.8669, 0.7442], ["Si", "1a", 0.234, 0.306, 0.1252], ["Si", "1a", 0.2423, 0.5517, 0.6322], ["Si", "1a", 0.2498, 0.1846, 0.8707], ["Si", "1a", 0.2515, 0.9378, 0.3804], ["Si", "1a", 0.4898, 0.75, 0.9939], ["Si", "1a", 0.4989, 0.8716, 0.2558], ["Si", "1a", 0.5113, 0.6064, 0.7522], ["Si", "1a", 0.536, 0.9911, 0.4987], ["Si", "1a", 0.7358, 0.6846, 0.3779], ["Si", "1a", 0.7462, 0.0549, 0.1349], ["Si", "1a", 0.7443, 0.304, 0.6261], ["Si", "1a", 0.7513, 0.4248, 0.8765], ["Si", "1a", 0.9871, 0.2401, 0.4981], ["Si", "1a", 1.0015, 0.12, 0.256], ["Si", "1a", 1.0012, 0.4901, 0.997], ["Si", "1a", 1.0003, 0.3648, 0.7495], ["P", "1a", 0.4944, 0.1275, 0.745], ["P", "1a", 0.7307, 0.7964, 0.6292], ["P", "1a", 0.7433, 0.1812, 0.375]], "relaxed_in": "r²SCAN", "starting_structure": "a calculated one from the Open Quantum Materials Database"}, "ground_state": {"method": "r²SCAN", "program": "our DFT code", "energy_above_hull_meV_per_atom": 96, "magnetic_order": "none"}, "notes_on_the_results": {"notes": ["Within 1.5 eV of the Fermi level the density of states, per eV and atom and averaged over about 0.1 eV, is highest (0.62) at +1.30 eV. Unaveraged, it is under 0.002, as in a gap or a very light band, from about −1.19 to −0.79 eV.", "The remaining notes are on the crystal's structure and ground state.", "The ground state's Fermi level lies about 0.8 eV above a gap of about 0.3 eV, with 3 electrons between them for every 32 atoms."]}, "run_times": {"this_property": ["Our DFT code, r²SCAN single point with density of states (32 atoms, 112 k-points, 504-point k-mesh for the density of states): 18 min on 16 vCPUs (Intel Xeon)."]}}